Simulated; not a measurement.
{"defect": "a vacancy of O", "passivant": "NH", "place": "0.7 Å into the amorphous SiO₂ from interface 1, the Ga face, (0001), of GaN under SiO₂", "stack": "SiO₂ on the polar faces of GaN", "series": ["the passivants of one O vacancy (at O153, a vacancy of O) in a stack of SiO₂ on the polar faces of GaN, by the passivant"], "model": "The clean cell has 266 atoms and is 11.5 × 11.5 Å in the plane. It repeats 12 Å of GaN and 13 Å of amorphous SiO₂, with no vacuum. In the plane the GaN has r²SCAN's lattice constant (a = 3.184 Å). The film is one small, fully bonded network of about 2.3 g/cm³, which stands in for the glass. Interface 1 has 12 Ga–O bonds to the film. Interface 2 has seven N–Si and four N–Ga bonds to the film, with four Ga atoms in the film beside it. Both faces' bonding was chosen by counting electrons, to fill every bond and to offset the crystal's polarisation. The cell has one threefold Ga atom and three threefold O atoms. The cell is one of 48 networks that were annealed by switching bonds under a model of springs, with six H atoms on chosen sorts of site. The learned potential PET-MAD relaxed the lowest, and r²SCAN chose among eight for a low energy, a clean gap, a small field in the channel and a usual density. The cell was aged until 47 anneals and pushes with PET-MAD proposed nothing that r²SCAN put 0.01 eV lower. r²SCAN then relaxed its atoms and its period. A real interface has many local structures, and this is only one.", "method": "Plane-wave PAW DFT in our DFT code, with waves that fade out about a cutoff of 510 eV and end at 561, the one k-point (¼, ¼, ¼) and 0.01 eV of Gaussian smearing. The meta-GGA r²SCAN and the screened hybrid HSE06 each relaxed all the atoms, at a fixed lattice. The learned potential PET-MAD, which knows no charge, relaxed 58 starts of the bare defect and 88 with the passivant, and proposed their forms. Rough neutral single points, and then the relaxed states' orbitals, suggested which charges could be stable with the Fermi level between about -1.0 and 4.8 eV on HSE06's scale below. No charge past ±4 was tried, nor past ±2 in a cell that differs from the clean one only by an O atom or an added H. r²SCAN relaxed the likeliest forms, and any that were built by rule, with the charge +2, +1, 0, −1 or −2 when bare and +2, +1 or 0 with the passivant. In each charge that the bare defect or the passivated one held, it also relaxed any new form among the lowest two that another learned potential found from those forms and 32 or more distortions. For the bare and the passivated defect that search had two rounds, whose starts and forms are counted together, repeats included. The second had more and other distortions, and handed up to twice as many forms to r²SCAN. HSE06 relaxed the lowest of them, and further starts. Each charge's lowest state was then solved again with a free spin and a search for lower electronic states. A charge counts only if it stays at the defect, and its periodic images are removed by this study's own solution of Komsa and Pasquarello's model for layered dielectrics. The single points are only of the charges that HSE06 holds. So small a cell can't show a shallow level. A layer's band edges are calculated apart, in the same functional on a k-mesh, and lined up by the potential at its inner atoms. They are the bulk material's, and lack a thin layer's confinement, though a monolayer's are those of the lone sheet. A crystal's have r²SCAN's shift from spin–orbit coupling, which nothing else has, and a glass's lie in the tails of its bands. No energy has vibrations or temperature.", "known_errors": "Against 10 measured activation energies of H₂'s reaction with dangling bonds and of the H's loss, with zero-point terms, HSE06 was 0.35 eV off on average (16% of their size). That missed our marks, but beat predicting no change between like cases. The others' mean misses were: HISS 0.36 eV (17%), r²SCAN 0.39 eV (18%). At the Si and Ge of a channel, its barriers counted from H₂ in the gas were on average 0.33 eV too low (21%), and its energies to free an H atom 0.48 eV too high (18%). Some of the measured barriers count from H₂ dissolved in the oxide, which could move that first error by 0.1 eV (6%) either way. Those are all in Si, SiGe, SiC or SiO₂, and no other material's, passivant's or step's energy was checked. r²SCAN's anharmonic X–H stretches were on average 2.6% from 12 measured ones, some of them on free surfaces. That failed our check, as it did no better between like cases than predicting no change. Against 10 measured levels of dangling bonds at Si and SiC under SiO₂, HSE06 was 0.58 eV off on average (28% of the gap). That failed our check, as it did no better between like cases than predicting no change. On Si its +1/0 levels were on average 0.31 eV too low (28%), and its 0/−1 levels 0.13 eV too high (12%). On SiC those of a C adatom over a second-layer C, which may not be the measured centre, were 2.01 eV too high (62%). On the hollow site, which was tried afterwards, its +1/0 level was 0.43 eV too low (13%), and its 0/−1 level 0.92 eV too high (28%). Against 46 measured levels of main-group defects in bulk crystals, placed in the middle of such stacks' channels, HSE06 gave a value for 43, and was 0.13 eV off on average (7% of the gap). That missed our marks, but beat predicting no change between like cases. Against 24 measured levels of transition metals placed likewise, HSE06 was 0.18 eV off on average (13% of the gap). That passed our check. Against 9 measured levels in insulators, which are less surely assigned, HSE06 gave a value for 7, and was 0.54 eV off on average (8% of the insulator's calculated gap), mostly too low. That missed our marks, but beat predicting no change between like cases. Against 36 measured valence offsets at insulators, HSE06 was 0.73 eV off on average (36% of their size), mostly too low. That missed our marks, but beat predicting no change between like cases. HSE06's isotropic hyperfine couplings were a median of 22% from 9 measured ones. That missed our marks, but beat predicting no change between like cases. This stack's HSE06 barrier for holes from GaN into amorphous SiO₂, at its (0001) face, is 1.16 eV (53%) under the median of 4 laboratories' measurements, which span 1.4 eV. This stack's HSE06 barrier for holes from GaN into amorphous SiO₂, at its (000-1) face, is 1.60 eV (60%) under the median of 2 laboratories' measurements, which span 1.1 eV. This stack's HSE06 barrier for electrons from GaN into amorphous SiO₂, at its (0001) face, is 0.31 eV (11%) over one laboratory's measurement. This stack's HSE06 barrier for electrons from GaN into amorphous SiO₂, at its (000-1) face, is 1.10 eV (52%) over one laboratory's measurement. A 4×4 k-mesh moved r²SCAN's formation energies of seven defects by up to 0.03 eV (about 1%) in a stack on Si that is 12 Å wide, and a Si vacancy's by 0.18 eV (about 5%) in one of 11 Å. The search for forms had one round unless the method says two, and it can miss a lower one, above all in a glass. After one round, a harder search put some charge over 0.1 eV lower in r²SCAN in 18 of 70 random defects, by 0.55 eV on average (19% of those formation energies) and up to 1.3. After two, a third round did so in 8 of 50 others, by 0.47 eV on average (23% of those formation energies) and up to 1.0. A state with fewer than two unpaired electrons had our DFT code's light search for lower electronic states, and its standard one lowered none of 180 such states. In 139 defects, VASP's r²SCAN levels on the same structures differed by 0.02 eV on average (0.8% of the first layer's HSE06 gap). In 73 cases drawn at random, a wider search from another seed found a passivated form over 0.1 eV lower in r²SCAN for 21, by up to 3.44 eV (74% of its binding energy). In 69 cases, VASP's r²SCAN binding energy on the same structures differed by 0.03 eV on average (0.5%).", "notes": ["Bare: In HSE06 these atoms have left their sites in the clean stack, by up to 2.9 Å: in charge −2, O243. The energies and levels of such a charge include that rearrangement.", "Bare: The defect may have further levels in its own layer's wider gap, since a charge whose orbital lies in the bands of GaN can't be kept on it here.", "Bare: At a level outside the gap of GaN, one of the two charges would in time give its carrier to those bands. It stays at the defect here, since this thin cell's gap is wider or its own atoms hold it.", "With the passivant: The defect may have further levels in its own layer's wider gap, since a charge whose orbital lies in the bands of GaN can't be kept on it here."], "conventions": "Edges, levels and orbitals count from each functional's own valence edge of GaN, where that layer comes nearest to the bare defect. A built-in field makes that edge vary with depth, which moves any energy that changes the charge. A binding energy is what it takes to remove the passivant, and a reaction energy is negative where passivation gives energy off. An energy at an edge or at mid-gap has the Fermi level there in GaN, and each defect in its lowest held charge. Atoms keep their numbers in the clean stack, added ones follow those, and z runs across the layers. Each near atom is at its periodic image nearest the defect, so a bond may cross the cell's edge. An IAO charge is an atom's charge in our DFT code's intrinsic atomic orbitals.", "band_edges_eV": {"HSE06": {"GaN": {"valence": 0.0, "conduction": 3.21}, "amorphous SiO₂": {"valence": -1.04, "conduction": 6.43}}, "HISS": {"GaN": {"valence": 0.0, "conduction": 4.06}, "amorphous SiO₂": {"valence": -1.33, "conduction": 7.21}}, "TASK": {"GaN": {"valence": 0.0, "conduction": 3.11}, "amorphous SiO₂": {"valence": -0.92, "conduction": 7.58}}, "r²SCAN": {"GaN": {"valence": 0.0, "conduction": 2.36}, "amorphous SiO₂": {"valence": -0.76, "conduction": 5.6}}, "G₀W₀ from HSE06, in the bulk crystal, on HSE06's scale, with no like correction to the defect's levels": {"known_error": "G₀W₀'s edges aren't shown to be better than the hybrids'. It has no vertex terms or vibrations, its gap of Si is 1.41 eV, or 26% over the 1.12 measured at room temperature, and a start from r²SCAN made seven crystals' gaps 6 to 15% narrower.", "GaN": {"valence": -0.8, "conduction": 3.11}}}, "binding_energy_eV": {"against a free NH radical": {"with both in charge +2": {"HSE06": 2.98, "HISS": 2.9, "r²SCAN": 3.02}, "with both in charge +1": {"HSE06": 4.95, "HISS": 5.06, "r²SCAN": 5.11}, "with both in charge 0": {"HSE06": 6.28, "HISS": 6.37, "r²SCAN": 6.39}, "at the valence edge": {"HSE06": 2.98, "HISS": 2.9, "r²SCAN": 4.04}, "at mid-gap": {"HSE06": 5.97, "HISS": 5.97, "r²SCAN": 6.39}, "at the conduction edge": {"HSE06": 6.28, "HISS": 6.19, "r²SCAN": 6.39}}}, "reaction_energy_at_mid-gap_eV": {"exchanging atoms with N₂ molecules and H₂ molecules": {"HSE06": -2.51, "HISS": -2.66, "r²SCAN": -2.93}, "from NH₃, giving off H₂": {"HSE06": -1.4, "HISS": -1.44, "r²SCAN": -1.94}}, "effect on the gap of GaN": {"bare, it has a deep level in the gap; with the passivant, it has a deep level in the gap": ["HSE06", "HISS"], "bare, it has a deep level in the gap; with the passivant, it is neutral across the gap": ["TASK", "r²SCAN"]}, "lowest_held_charges_as_the_Fermi_level_rises_through_that_gap": {"bare": {"HSE06": ["+2", "0"], "HISS": ["+2", "0", "−1"], "TASK": ["+2", "0", "−1"], "r²SCAN": ["+2", "0"]}, "passivated": {"HSE06": ["+2", "+1", "0"], "HISS": ["+2", "+1", "0"], "TASK": ["0"], "r²SCAN": ["0"]}}, "charge_transition_levels_eV": {"bare": {"+2/+1, which are never the lowest together in HSE06": {"HSE06": 2.02, "HISS": 2.51, "TASK": 1.56, "r²SCAN": 1.37}, "+2/0": {"HSE06": 1.76, "HISS": 2.23, "TASK": 1.3, "r²SCAN": 1.18}, "+1/0, which are never the lowest together in HSE06": {"HSE06": 1.5, "HISS": 1.96, "TASK": 1.03, "r²SCAN": 0.98}, "0/−1": {"HSE06": 3.36, "HISS": 3.87, "TASK": 2.76, "r²SCAN": 2.66}, "−1/−2": {"HSE06": 3.87, "HISS": 4.37, "TASK": 3.6, "r²SCAN": 3.31}}, "passivated": {"+2/+1": {"HSE06": 0.05, "HISS": 0.34, "TASK": -0.85, "r²SCAN": -0.72}, "+1/0": {"HSE06": 0.17, "HISS": 0.64, "TASK": -0.36, "r²SCAN": -0.3}}}, "agreement_of_the_functionals": {"spread_of_the_binding_energy_at_mid-gap": "0.42 eV, or 7% of HSE06's binding energy", "all_give_the_reaction_with_the_elements_one_sign": true}, "bare_at_mid-gap_in_HSE06": [{"charge": "+2", "net_spin_moment_mu_B": 0, "atoms": [{"atom": "Si185", "bonds_angstrom": {"O238": 1.542, "O228": 1.568, "O243": 1.57}, "bond_angles_degrees": [117.0, 119.6, 121.8], "iao_charge": 1.84, "iao_charge_in_the_clean_stack": 1.78}, {"atom": "Ga150", "bonds_angstrom": {"N134": 1.866, "N135": 1.879, "N129": 1.894}, "bond_angles_degrees": [114.9, 119.3, 120.8], "iao_charge": 0.94, "iao_charge_in_the_clean_stack": 0.95}, {"atom": "Ga136", "bonds_angstrom": {"N122": 1.868, "N121": 1.886, "N129": 1.892}, "bond_angles_degrees": [116.6, 117.2, 122.1], "iao_charge": 0.96, "iao_charge_in_the_clean_stack": 0.96}], "distances_across_the_defect_angstrom": {"Ga150–Ga136": 3.26, "Si185–Ga150": 3.88, "Si185–Ga136": 4.38}, "largest_move_of_a_host_atom_angstrom": {"within 5 Å": 0.76, "beyond": 0.15}, "localised_orbitals": [{"eV": 2.89, "spin": "both", "filling": 0.0, "share_on_the_near_atoms": 0.46, "largest_shares": {"Ga150": 0.09, "Ga136": 0.09, "N129": 0.05, "N135": 0.04}}, {"eV": 3.55, "spin": "both", "filling": 0.0, "share_on_the_near_atoms": 0.48, "largest_shares": {"Ga136": 0.11, "Ga150": 0.1, "Ga144": 0.06, "N129": 0.05}}, {"eV": 3.75, "spin": "both", "filling": 0.0, "share_on_the_near_atoms": 0.54, "largest_shares": {"Ga150": 0.16, "Ga136": 0.15, "Ga144": 0.1, "N129": 0.04}}], "included_correction_for_periodic_images_eV": 0.52}], "passivated_in_HSE06": [{"charge": "+2", "net_spin_moment_mu_B": 0, "atoms": [{"atom": "N267", "bonds_angstrom": {"H268": 1.022, "N129": 1.519, "Si185": 1.832, "Ga150": 1.921}, "bond_angles_degrees": [74.3, 110.5, 110.8, 112.5, 115.1, 128.6], "iao_charge": -0.56}, {"atom": "H268", "bonds_angstrom": {"N267": 1.022}, "iao_charge": 0.33}, {"atom": "Ga114", "bonds_angstrom": {"N100": 1.871, "N105": 1.872, "N91": 1.886}, "bond_angles_degrees": [118.3, 118.9, 120.4], "iao_charge": 0.89, "iao_charge_in_the_clean_stack": 0.86}, {"atom": "N129", "bonds_angstrom": {"N267": 1.519, "Ga136": 1.886, "Ga145": 2.034, "Ga150": 2.101}, "bond_angles_degrees": [61.6, 107.7, 110.0, 115.1, 120.9, 122.4], "iao_charge": -0.61, "iao_charge_in_the_clean_stack": -0.89}], "new_bonds_angstrom": {"N129–N267": 1.52, "Ga150–N267": 1.92, "Si185–N267": 1.83, "N267–H268": 1.02}, "broken_bonds_angstrom": {"Ga114–N129": 3.08}, "largest_move_of_a_host_atom_angstrom": {"within 5 Å": 0.94, "beyond": 0.27}, "included_correction_for_periodic_images_eV": 0.36}, {"charge": "+1", "net_spin_moment_mu_B": 1, "atoms": [{"atom": "N267", "bonds_angstrom": {"H268": 1.027, "Si185": 1.776, "Ga150": 1.975}, "bond_angles_degrees": [118.1, 120.4, 120.7], "iao_charge": -0.6}, {"atom": "H268", "bonds_angstrom": {"N267": 1.027}, "iao_charge": 0.35}], "new_bonds_angstrom": {"Ga150–N267": 1.97, "Si185–N267": 1.78, "N267–H268": 1.03}, "largest_move_of_a_host_atom_angstrom": {"within 5 Å": 0.48, "beyond": 0.2}, "hirshfeld_spins": {"N267": 0.72, "O243": 0.12}, "hyperfine_couplings_MHz": [{"atom": "N267", "isotope": "N-14", "isotropic": 31.7, "principal_values": [-9.2, -8.3, 112.5]}, {"atom": "H268", "isotope": "H-1", "isotropic": -56.2, "principal_values": [-104.0, -63.1, -1.5]}, {"atom": "Ga150", "isotope": "Ga-69", "isotropic": -82.2, "principal_values": [-87.9, -80.7, -77.9]}, {"atom": "O243", "isotope": "O-17", "isotropic": -19.3, "principal_values": [-64.7, 3.2, 3.4]}], "localised_orbitals": [{"eV": 1.32, "spin": "down", "filling": 0.0, "share_on_the_near_atoms": 0.96, "largest_shares": {"N267": 0.62, "O243": 0.11}}], "included_correction_for_periodic_images_eV": 0.13}, {"charge": "0", "net_spin_moment_mu_B": 0, "atoms": [{"atom": "N267", "bonds_angstrom": {"H268": 1.023, "Si185": 1.769, "Ga150": 2.059, "Ga136": 2.094}, "bond_angles_degrees": [86.5, 105.1, 109.9, 115.6, 115.9, 121.4], "iao_charge": -0.89}, {"atom": "H268", "bonds_angstrom": {"N267": 1.023}, "iao_charge": 0.32}], "new_bonds_angstrom": {"Ga136–N267": 2.09, "Ga150–N267": 2.06, "Si185–N267": 1.77, "N267–H268": 1.02}, "largest_move_of_a_host_atom_angstrom": {"within 5 Å": 0.16, "beyond": 0.1}, "included_correction_for_periodic_images_eV": 0.0, "near_atoms_angstrom": {"N267": [-0.32, 0.3, -0.27], "H268": [0.32, -0.3, 0.27], "Si185": [-1.58, 0.94, 0.8], "Ga150": [-1.33, -0.62, -1.81], "Ga136": [0.58, 1.49, -1.74], "O154": [1.98, -1.69, 0.15], "O228": [-0.86, 1.68, 2.04], "O243": [-2.46, -0.34, 1.28], "Ga142": [1.71, -1.51, -1.65], "N129": [-1.1, 1.13, -2.61], "N135": [-0.09, -2.05, -2.28], "N121": [2.09, 0.34, -2.25], "O238": [-2.4, 1.97, -0.1], "O235": [-0.43, -1.63, 3.34], "Si178": [2.92, -2.01, 1.43], "Ga145": [-2.41, 2.36, -1.87], "O223": [2.06, -1.93, 2.78], "N134": [-3.14, -1.16, -2.39], "N122": [1.04, 3.36, -2.29]}}], "hydrogen's_vibrations_in_r²SCAN": {"charge": "0", "stretches_with_only_that_bond's_atoms_moving_per_cm": [{"bond": "N267–H268", "length_angstrom": 1.025, "with_H": {"harmonic": 3365, "anharmonic_fundamental": 3199}, "with_D": {"harmonic": 2459, "anharmonic_fundamental": 2370}}]}, "higher_forms_with_the_passivant": {"charge +2": {"HSE06": [{"eV_higher": 0.23, "net_spin_moment_mu_B": 0, "new_bonds_angstrom": {"N129–N267": 1.66, "Ga136–N267": 1.99, "Ga150–N267": 1.94, "O154–H268": 0.97, "Si185–N267": 1.84}}], "r²SCAN": [{"eV_higher": 0.18, "net_spin_moment_mu_B": 0, "new_bonds_angstrom": {"N129–N267": 1.73, "Ga136–N267": 2.0, "Ga150–N267": 1.96, "O154–H268": 0.97, "Si185–N267": 1.84}}, {"eV_higher": 0.74, "net_spin_moment_mu_B": 0, "new_bonds_angstrom": {"N129–N267": 1.72, "Ga136–N267": 2.0, "Ga150–N267": 1.94, "Si185–N267": 1.83, "O263–H268": 0.97}}]}, "charge +1": {"r²SCAN": [{"eV_higher": 0.17, "net_spin_moment_mu_B": 1, "new_bonds_angstrom": {"Ga136–N267": 2.01, "Si185–N267": 1.81, "N267–H268": 1.03}}, {"eV_higher": 0.61, "net_spin_moment_mu_B": 1, "new_bonds_angstrom": {"Ga136–N267": 2.07, "Ga150–N267": 2.03, "O154–H268": 0.97, "Si185–N267": 1.78}}, {"eV_higher": 1.29, "net_spin_moment_mu_B": 1, "new_bonds_angstrom": {"Ga136–N267": 2.06, "Ga150–N267": 2.02, "Si185–N267": 1.77, "O263–H268": 0.97}}, {"eV_higher": 2.6, "net_spin_moment_mu_B": 1, "new_bonds_angstrom": {"N129–N267": 1.57, "Ga150–N267": 1.91, "Si185–N267": 1.82, "N267–H268": 1.03}, "broken_bonds_angstrom": {"Ga114–N129": 2.93}}]}}, "binding_energy_in_a_second_code_eV": {"about": "r²SCAN single points on the same structures, against a free NH radical, with both cells in charge 0 and no correction for their images.", "VASP 6.6.1": 6.38, "our DFT code": 6.39}, "run_times": ["r²SCAN relaxation in our DFT code, 34 runs (265 to 266 atoms): 59 to 663 s each on 16 vCPUs (AMD EPYC, Intel Xeon).", "search of the defect's forms with the learned potential PET-MAD, 4 runs (265 to 267 atoms): 173 to 511 s each on 16 vCPUs (AMD EPYC, Intel Xeon).", "r²SCAN single point with a search for lower states in our DFT code, 6 runs (265 to 266 atoms): 203 to 490 s each on 16 vCPUs (AMD EPYC, Intel Xeon).", "r²SCAN rough single points on the proposed forms in our DFT code, 9 runs (265 to 267 atoms): 57 to 156 s each on 16 vCPUs (AMD EPYC, AMD EPYC 9755, Intel Xeon).", "relaxations with a learned potential, and not DFT, 16 runs (265 to 267 atoms): 7 to 23 s each on one shared H100.", "HSE06 relaxation in our DFT code, 2 runs (265 to 266 atoms): 371 to 668 s each on 16 vCPUs (AMD EPYC, Intel Xeon).", "HSE06 single point with a search for lower states in our DFT code, 3 runs (265 to 266 atoms): 36 to 57 s each on one H200.", "HSE06 relaxation in our DFT code, 6 runs (265 atoms): 15 to 31 s each on one H200.", "HSE06 single point with a search for lower states in our DFT code, 3 runs (265 atoms): 1,011 to 2,597 s each on 32 vCPUs (Intel Xeon).", "HISS single point with a search for lower states in our DFT code, 6 runs (265 to 266 atoms): 51 to 100 s each on one H200.", "TASK single point with a search for lower states in our DFT code, 6 runs (265 to 266 atoms): 142 to 506 s each on 16 vCPUs (AMD EPYC, Intel Xeon).", "r²SCAN relaxation in our DFT code, 28 runs (266 to 267 atoms): 12 to 34 s each on one H100.", "r²SCAN single point with a search for lower states in our DFT code, 4 runs (267 atoms): 13 to 18 s each on one H100.", "HSE06 relaxation in our DFT code, 4 runs (267 atoms): 18 to 28 s each on one H100.", "HSE06 single point with a search for lower states in our DFT code, 3 runs (267 atoms): 40 to 47 s each on one H100.", "HISS single point with a search for lower states in our DFT code, 3 runs (267 atoms): 54 to 59 s each on one H100.", "TASK single point with a search for lower states in our DFT code, 3 runs (267 atoms): 13 to 17 s each on one H100.", "r²SCAN displacements of hydrogen in our DFT code (267 atoms): 485 s on 16 vCPUs (AMD EPYC 9755)."]}